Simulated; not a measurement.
{"formula": "SrPt6Al12", "space_group": "R-3m", "property": "electric field gradients and quadrupole couplings", "method": {"name": "r²SCAN", "program": "dft", "known_error": "These runs use's own PAW data, which differ from the ground state's."}, "notes": ["The gradients are for atoms at rest. Vzz is the tensor's principal value of largest size. A coupling is the size of eQVzz/h, for the isotope's tabulated quadrupole moment Q (Stone, IAEA, INDC(NDS)-0833, 2021). A site's number counts its element's sites in the structure's order.", "Spin–orbit coupling is left out, which can move the gradients at and beside Pt. In our tests it moved some heavy elements' by next to nothing, and Bi's in Bi₂Se₃ by over half.", "We haven't compared a gradient at Pt with measurement, so the known error doesn't cover it."], "caution": "Some of these results are doubtful; see the notes after them.", "structure": {"cell": {"a": 11.453, "c": 8.621}, "sites": [["Sr", "3a", 0, 0, 0], ["Pt", "18h", 0.1417, 0.8583, 0.5849], ["Al", "18g", 0.3825, 0, 0.5], ["Al", "18h", 0.0871, 0.9129, 0.3205]], "relaxed_in": "r²SCAN", "starting_structure": "a calculated one from the Alexandria database"}, "values": {"sites": {"Sr": {"Vzz_1e21_V_per_m2": -1.29, "asymmetry": 0.0, "isotope": "87Sr", "quadrupole_coupling_size_MHz": 9.51, "highest_NQR_line_MHz": 1.59}, "Pt": {"Vzz_1e21_V_per_m2": -7.65, "asymmetry": 0.2, "Vzz_axis": "at 68° to its shortest bond (to Al)"}, "Al1": {"Vzz_1e21_V_per_m2": 1.99, "asymmetry": 0.71, "isotope": "27Al", "quadrupole_coupling_size_MHz": 7.04, "highest_NQR_line_MHz": 1.95}, "Al2": {"Vzz_1e21_V_per_m2": 2.15, "asymmetry": 0.58, "isotope": "27Al", "quadrupole_coupling_size_MHz": 7.61, "highest_NQR_line_MHz": 2.16}}}, "ground_state": {"method": "r²SCAN", "program": "dft", "energy_above_hull_meV_per_atom": 79, "magnetic_order": "none"}, "notes_on_the_results": {"notes": ["By Löwdin's projections in the DFT code, Pt's d orbitals hold 9.02 electrons, and dxy + dx²−y² − (dxz + dyz)/2 − dz² is +0.03, with z along the axis of Vzz. These counts move charge from anions to cations, so they compare only between sites with like neighbours, and to about 0.03 electron. A positive imbalance makes Vzz more positive, but uneven p orbitals, which aren't counted, often outweigh it.", "The gradient at Pt is what is left of large parts that cancel.", "At Sr, Al1 and Al2, a coarser mesh of k-points may change the gradient by up to a quarter, or by 0.04 × 10²¹ V/m² where it is small."]}, "run_times": {"this_property": ["r²SCAN single point with electric field gradients (19 atoms, 9×9×9 k-mesh): 89 s on 4 vCPUs (Intel Xeon).", "r²SCAN single point with electric field gradients on a coarser k-mesh as a check (19 atoms, 7×7×7 k-mesh): 2.4 min on 4 vCPUs (Intel Xeon).", "r²SCAN single point (19 atoms, 7×7×7 k-mesh): 22 s on 16 vCPUs (Intel Xeon).", "Together these used 21 vCPU-minutes."]}}